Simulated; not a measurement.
{"formula": "Co3NiSi8", "space_group": "Pm-3m", "property": "vacancy", "of": {"defect": "Co vacancy", "charge": 0}, "method": {"name": "r²SCAN supercell, relaxed in a fixed cell", "program": "dft", "known_error": "In 25 pure metals the vacancy's energy was 0.3 eV from the measured one on average and up to 1.1 eV off; no alloy or metallic compound was checked, and of magnetic compounds only two oxides, whose O vacancies were 0.3 and 0.9 eV too high."}, "notes": ["It is in a supercell of 96 atoms that repeats every 10.6 Å.", "In the compound the chemical potential of Co is at most its element's, and wherever it is lower, the vacancy costs less by as much."], "structure": {"cell": {"a": 5.324}, "sites": [["Co", "3c", 0, 0.5, 0.5], ["Ni", "1a", 0, 0, 0], ["Si", "8g", 0.2521, 0.2521, 0.2521]], "relaxed_in": "r²SCAN", "starting_structure": "an ordered model of a disordered alloy, made by putting other elements into a structure from the Materials Project or the Crystallography Open Database and relaxing it with the learned potential PET-OMat"}, "values": {"formation_energy_with_its_atom_put_in_its_element_eV": 2.44, "the_same_with_no_atom_moved_eV": 2.66, "element_as": "ferromagnetic fcc Co (space group Fm-3m, lower in r²SCAN than its usual form)", "change_of_net_moment_muB": 0.0}, "ground_state": {"method": "r²SCAN", "program": "dft", "energy_above_hull_meV_per_atom": 0, "magnetic_order": "none"}, "notes_on_the_results": {"notes": ["Relaxing moves the nearest atoms: 8 Si by 0.05 Å inwards on average.", "A learned potential (PET-OMat) gave DFT its first guess, and found no other low minimum by pushing the atoms around this vacancy."]}, "run_times": {"this_property": ["The learned potential PET-OMat, relaxations of a supercell with a vacancy (95 atoms, 1 defect position): 44 s on 16 vCPUs (AMD EPYC).", "r²SCAN relaxation in a fixed cell, 2 runs (3×3×3 k-mesh): 36 s (96 atoms, 4 steps) and 45 s (95 atoms, 5 steps) on 16 vCPUs (AMD EPYC).", "r²SCAN single point, 4 runs (95 atoms): from 27 s (3×3×3 k-mesh) to 1.7 min (128 k-points) on 16 vCPUs (AMD EPYC), summing to 4.1 min.", "r²SCAN single point, 2 runs (12 atoms): 7 s (6×6×6 k-mesh) and 12 s (1,024 k-points) on 4 vCPUs (AMD EPYC).", "Together these used 1.7 vCPU-hours.", "Its runs, timed or not, include those on the perfect crystal, but not any shared ones behind its element's energy."]}}